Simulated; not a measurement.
{"layers_of": "C6H6", "formula": "C6H6", "series": "Only the coverage changes.", "abbreviations": {"C6H6": "benzene, C6H6"}, "face": "TiN(100)", "about": "Part of a network of reactions for the thermal atomic layer deposition of TiN on itself. The slab was cut from the crystal at rev-vdW-DF2's lattice (a = 4.230 Å), and is 6.4 Å thick, with its lowest 50% of atoms held and N and Ti outermost. In rev-vdW-DF2 it had the lowest surface energy of 6 endings with the film's own formula, of 6 low-index faces that aren't polar, each in its smallest cell. In rev-vdW-DF2's tests of this slab with Cl, CO and an adatom, a finer k-mesh than the energies' moved an energy of adsorption by up to 0.03 eV (1.4%), a wider cell (where the site was the same) by 0.010 eV (0.5%), and more held layers by 0.12 eV (6.2%), where the percentages are of those energies' mean size. Its low work function can bring the program's warning of density in the vacuum, but 7.5 Å more vacuum moved the energies of NH₃, NH₂ and Br by under 0.001 eV (0.1% of their binding). Vibrations are taken on a rigid slab, so by the reduced mass the stretch of a bond to one of its N, other than H's, can be a quarter or more too low.", "method": "Plane-wave PAW DFT in our DFT code. rev-vdW-DF2 made the structures and vibrations, from starts that learned potentials proposed, and r²SCAN+rVV10, optB88-vdW and RPBE are single points on those structures. optB88-vdW is close kin to rev-vdW-DF2, so their agreement shows little. RPBE has no dispersion, so it binds large fragments too weakly, to the slab and to each other. A star marks what is adsorbed. Energies are electronic, with no zero-point energy unless they say so. PET-MAD ran with D3 dispersion. The slab is Ti48N48, with its lowest 48 atoms held, in a cell of 1.07 nm² by 25 Å, with a dipole correction. Its k-mesh is 2×2 shifted for structures and 3×3 for energies, which are extrapolated from a Gaussian smearing of 0.2 eV. Each energy had a search for lower electronic states. rev-vdW-DF2's also tested for a magnet, and the other methods have spin only where it found one. Each layer is the lowest that was found with every copy whole and touching the slab, and with no atom of the slab over about 1.8 Å from its site. It has to repeat with the cell, so an order that doesn't fit is missed. Copies may not come within bonding distance, of about 1.25 single bonds, except by metal, Si or B atoms, or as bare P. Nothing here tests a layer against breaking up, or against a compound of the film. The cell holds only a few copies, and some counts can't pack evenly in it. So where the binding jumps, and by how much, depends on the cell as well as on the ligand. ", "known_errors": ["Against 9 binding energies of H, O and small molecules on Ru, Rh and Ir, derived from measurements, the mean absolute error was 0.33 eV (29% of the mean size) in rev-vdW-DF2, 0.49 (43%) in r²SCAN+rVV10, 0.33 (29%) in optB88-vdW and 0.29 (25%) in RPBE. In rev-vdW-DF2, all of them were too strong. RPBE's error is mostly that of NH₃ and two alkanes, which it binds too weakly or not at all. In rev-vdW-DF2, 7 differences between them of over 0.2 eV (0.61 on average) were 25% off, and 100% had the right sign. So rev-vdW-DF2 missed our pass mark (0.2 eV and 25%, with differences under 50% off and 85% right in sign). Trends between faces are barely tested. No measured case had a halogen, a precursor or a large ligand, or was on Mo or a compound.", "Against the 7 densest layers seen in vacuum on Ru and Rh, the mean absolute error was 0.10 of a layer (17% of the mean size) in rev-vdW-DF2, 0.14 (23%) in r²SCAN+rVV10, 0.10 (17%) in optB88-vdW and 0.08 (14%) in RPBE. Ours end where one more molecule binds by under 30 kT, partly at assumed temperatures, and Cl's and Br's were 56% and 31% too dense in rev-vdW-DF2, though slow sticking may limit the measured ones. Against 2 measured falls of binding with coverage on Ru, the mean absolute error was 0.18 eV (41% of the mean size) in rev-vdW-DF2, 0.15 (34%) in r²SCAN+rVV10, 0.18 (40%) in optB88-vdW and 0.07 (16%) in RPBE. So rev-vdW-DF2 met our pass mark (20% in the layers, and 0.2 eV and 50% in the falls). No measured case was of a large ligand, or on Mo or a compound.", "For 42 random fragments and faces, a search twice as long from another seed differed by 0.010 eV a copy on average over 216 counts (4% of their mean change with coverage), and 0.24 at worst, where no atom of the slab had moved by over 0.8 Å. Where one had, it was 0.037 eV a copy on average over 69 counts (11% of their mean change with coverage), and 0.23 at worst.", "In 54 random cases with no spin in the narrower cells, VASP's r²SCAN+rVV10 gave the changes in a copy's mean energy with coverage within 0.011 eV of this program's on average (2.4% of their mean size), and 0.05 eV at worst."], "search": "At each count the learned potential PET-MAD began 80 to 96 relaxations, of ordered and random arrangements and of changes to the lowest. Another learned potential also ranked the lowest, with short anneals. DFT relaxed up to 4 of each count, and a lower one may exist.", "reaction": "C6H6(g) → C6H6*", "how_to_read": "A further copy's energy is the mean for those added since the row before. Structures have z from the clean slab's highest atom, and leave out H. Distances between copies leave out H.", "clean_face_in_rev-vdW-DF2": {"sides_Å": [[10.78, 0.0], [-4.15, 9.96]], "repeats_of_its_smallest_cell": 12, "work_function_eV": 3.17, "highest_atoms_Å": "Ti 2.91 7.05 -2.17; Ti 5.40 5.39 -2.17; Ti 7.89 3.73 -2.17; Ti -1.24 6.22 -2.17; Ti 1.25 4.56 -2.17; Ti 3.74 2.90 -2.17; Ti 6.23 1.24 -2.17; Ti 4.57 9.54 -2.17; Ti -0.40 2.08 -2.17; Ti 2.08 0.42 -2.17; Ti 0.42 8.71 -2.17; Ti 7.06 7.88 -2.17; N 2.50 9.13 -2.15; N 4.99 7.47 -2.14; N 7.48 5.81 -2.15; N -1.65 8.30 -2.14; N 0.84 6.64 -2.14; N 3.33 4.98 -2.15; N 5.82 3.32 -2.14; N 8.31 1.66 -2.14; N -0.82 4.15 -2.15; N 1.67 2.49 -2.15; N 4.16 0.83 -2.15; N 0.01 0.00 -2.14; Ti 2.50 9.13 -0.15; Ti 4.99 7.47 -0.15; Ti 7.48 5.81 -0.15; Ti -1.65 8.30 -0.15; Ti 0.84 6.64 -0.15; Ti 3.33 4.98 -0.15; Ti 5.82 3.32 -0.15; Ti 8.31 1.66 -0.15; Ti -0.82 4.15 -0.15; Ti 1.67 2.49 -0.15; Ti 4.16 0.83 -0.15; Ti 0.01 0.00 -0.15; N 2.91 7.05 0.00; N 5.40 5.39 0.00; N 7.89 3.73 0.00; N -1.23 6.22 0.00; N 1.25 4.56 0.00; N 3.74 2.90 0.00; N 6.23 1.24 0.00; N 4.57 9.54 0.00; N -0.41 2.07 0.00; N 2.08 0.41 0.00; N 0.42 8.71 0.00; N 7.06 7.88 0.00"}, "layers": [{"copies": 1, "per_nm²": 0.9, "each_further_copy_eV": {"rev-vdW-DF2": -0.64, "r²SCAN+rVV10": -0.78, "optB88-vdW": -0.77, "RPBE": 0.36, "range": "1.14 eV, 179% of their mean size (0.14 eV without RPBE)", "signs": "differ, but only by RPBE's"}, "in_rev-vdW-DF2": {"copies_by_their_bonds": {"no bond to the slab": 1}, "mean_bader_charge_e": -0.05, "work_function_eV": 2.93, "largest_move_of_a_slab_atom_Å": 0.06, "structure_Å": "C -1.62 2.76 2.96; C -0.41 3.47 2.95; C 0.81 2.78 2.95; C 0.82 1.38 2.96; C -0.39 0.67 2.95; C -1.61 1.36 2.96"}}, {"copies": 2, "per_nm²": 1.9, "each_further_copy_eV": {"rev-vdW-DF2": -0.63, "r²SCAN+rVV10": -0.77, "optB88-vdW": -0.8, "RPBE": 0.58, "range": "1.38 eV, 199% of their mean size (0.17 eV without RPBE)", "signs": "differ, but only by RPBE's"}, "mean_of_all_copies_eV": {"rev-vdW-DF2": -0.63, "r²SCAN+rVV10": -0.77, "optB88-vdW": -0.79, "RPBE": 0.47}, "in_rev-vdW-DF2": {"copies_by_their_bonds": {"no bond to the slab": 2}, "to_the_nearest_other_copy_Å": "3.81", "mean_bader_charge_e": -0.07, "work_function_eV": 2.85, "largest_move_of_a_slab_atom_Å": 0.05, "structure_Å": "C 5.97 6.51 3.03; C 6.45 5.20 3.07; C 5.55 4.13 3.02; C 4.17 4.37 2.94; C 3.70 5.68 2.90; C 4.60 6.76 2.94; C -1.68 2.23 2.99; C -1.20 0.92 2.97; C 0.18 0.67 2.95; C 1.08 1.75 2.95; C 0.60 3.06 2.97; C -0.78 3.30 2.99"}}, {"copies": 3, "per_nm²": 2.8, "each_further_copy_eV": {"rev-vdW-DF2": -0.64, "r²SCAN+rVV10": -0.76, "optB88-vdW": -0.84, "RPBE": 0.36, "range": "1.20 eV, 185% of their mean size (0.20 eV without RPBE)", "signs": "differ, but only by RPBE's"}, "mean_of_all_copies_eV": {"rev-vdW-DF2": -0.63, "r²SCAN+rVV10": -0.77, "optB88-vdW": -0.81, "RPBE": 0.43}, "in_rev-vdW-DF2": {"copies_by_their_bonds": {"no bond to the slab": 3}, "to_the_nearest_other_copy_Å": "3.66 to 3.67", "mean_bader_charge_e": -0.06, "work_function_eV": 2.79, "largest_move_of_a_slab_atom_Å": 0.03, "structure_Å": "C 2.06 5.89 3.14; C 2.43 4.60 3.56; C 1.47 3.59 3.63; C 0.14 3.86 3.29; C -0.23 5.14 2.88; C 0.73 6.15 2.81; C 2.28 10.23 3.61; C 0.94 10.50 3.28; C 0.57 11.78 2.88; C 1.53 12.80 2.81; C 2.86 12.53 3.13; C 3.23 11.25 3.54; C -2.94 9.23 3.09; C -2.56 7.94 3.46; C -3.51 6.92 3.53; C -4.85 7.19 3.23; C -5.24 8.48 2.87; C -4.28 9.50 2.80"}}], "denser_layers": "With 4 copies DFT's relaxations left no such layer: a copy rose out of contact with the slab (1 start). So the last row is where the search ended, and a real layer may saturate before or after it.", "whether_the_methods_agree_on_further_copies": {"margin_eV": 0.05, "on_each_member's_sign": {"agree": 0, "disagree": 3}, "on_each_pair's_order": {"agree": 0, "disagree": 0, "too_close_to_tell": 3}}, "run_times": ["a search for a fragment's layers with the learned potential PET-MAD (168 atoms): 2,435 s on 16 vCPUs (Intel Xeon).", "anneals by molecular dynamics, and relaxations with a learned potential, and not DFT, 4 runs (108 to 144 atoms): 89 to 112 s each on one shared H100.", "relaxations with a learned potential, and not DFT, 4 runs (108 to 144 atoms): 2 s each on one shared H100.", "rev-vdW-DF2 relaxation of a slab in our DFT code, 15 runs (96 to 144 atoms): 56 to 605 s each on 16 vCPUs (AMD EPYC, Intel Xeon).", "rev-vdW-DF2 single point on a slab in our DFT code, with a search for lower electronic states, 5 runs (96 to 132 atoms): 53 to 800 s each on 16 vCPUs (AMD EPYC, Intel Xeon).", "r²SCAN+rVV10 single point on a slab in our DFT code, with a search for lower electronic states, 4 runs (96 to 132 atoms): 141 to 392 s each on 16 vCPUs (AMD EPYC, Intel Xeon).", "optB88-vdW single point on a slab in our DFT code, with a search for lower electronic states, 4 runs (96 to 132 atoms): 53 to 138 s each on 16 vCPUs (AMD EPYC, Intel Xeon).", "RPBE single point on a slab in our DFT code, with a search for lower electronic states, 4 runs (96 to 132 atoms): 48 to 149 s each on 16 vCPUs (AMD EPYC, Intel Xeon)."]}